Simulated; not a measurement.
{"formula": "Cs2Ag2MgBr6", "space_group": "R-3m", "property": "spin–orbit splittings at the band edges", "method": {"name": "r²SCAN with spin–orbit coupling", "program": "dft", "known_error": "In our tests on 11 semiconductors with no atom heavier than tellurium, r²SCAN's split-off energies were typically 5% under the measured ones (in Carrier and Wei, arXiv:cond-mat/0403409), while its gaps are usually too narrow, and its spin splittings have had only one test against measurement (Sakano et al., arXiv:1205.3005)."}, "notes": ["The bands, and so the gap, were made self-consistent with spin–orbit coupling, with no atom moved.", "The crystal has an inversion, which with time reversal keeps every level twofold, so no band's spins are split.", "The remaining notes are on the crystal's structure and ground state.", "r²SCAN+rVV10 puts Cu's and Ag's filled d levels too high, so such a compound's gap is typically 1 to 2 eV too narrow, and can close."], "structure": {"cell": {"a": 8.053, "c": 19.495}, "sites": [["Cs", "6c", 0, 0, 0.241], ["Ag", "6c", 0, 0, 0.4263], ["Mg", "3a", 0, 0, 0], ["Br", "18h", 0.1494, 0.8506, 0.0849]], "relaxed_in": "r²SCAN+rVV10", "starting_structure": "a calculated one from the Alexandria database"}, "values": {"r²SCAN_gap_without_the_coupling_eV": 2.51, "r²SCAN_gap_with_the_coupling_eV": 2.45, "valence_top_at": "Γ", "conduction_bottom_at": "Γ", "valence_spin_splitting_meV": 0, "valence_spin_splitting_coefficient_α_eV_Å": 0, "conduction_spin_splitting_meV": 0, "conduction_spin_splitting_coefficient_α_eV_Å": 0}, "ground_state": {"method": "r²SCAN+rVV10", "program": "dft", "energy_above_hull_meV_per_atom": 74, "magnetic_order": "none"}, "notes_on_the_results": {"notes": ["Without the coupling, neither edge is a threefold level that lies clear of the other bands, so no split-off energy is given."]}, "run_times": {"this_property": ["r²SCAN single point, 2 runs (11 atoms): 6 s (3×3×3 k-mesh) and 11 s (5×5×5 k-mesh) on 4 vCPUs (Intel Xeon).", "r²SCAN single point with band energies, 2 runs (11 atoms, 3×3×3 k-mesh): 7 s (bands at 3 k-points) and 14 s (bands at 42 k-points) on 4 vCPUs (Intel Xeon).", "r²SCAN+SOC single point with band energies (11 atoms, 3×3×3 k-mesh, with a search for the band edges over many further k-points): 7 s on 16 vCPUs (Intel Xeon).", "Together these used 4.4 vCPU-minutes."]}}